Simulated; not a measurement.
{"series": "The resistivity of B in place of an atom in conductors for wiring (those whose own defects typically add over 60 µΩ·cm per at.%)", "what_changes": "the conductor, and the site in a compound", "about": "These values are gathered from the members' own records, and the series may have further members that aren't given here. A pair of members is compared in the methods that have both. The methods disagree on it if two put it in opposite orders, each by more than any stated margin, and it's otherwise too close to tell if one is within that margin. Signs are counted likewise. A percentage is null where the mean size is within the margin. Agreement between methods doesn't show that they're right.", "quantities": [{"quantity": "the added resistivity in the dilute limit, in µΩ·cm per at.%, as a mean over directions", "methods_and_checks": ["The cold residual resistivity of a lone relaxed defect, by plane-wave PAW DFT, with no spin–orbit coupling. This method passed its lab check on elemental metals. The main method differed from the measured residual resistivities of 67 solutes and vacancies, in 12 elemental metals, by 30% on average, where our limit for passing is 35%. The 6 vacancies were off by a factor of 1.6 on average (5 too high), and the 12 solutes in cobalt by a factor of 1.6 on average (11 too low). The worst was a magnetic solute, too low by a factor of 4.9 in r²SCAN, but within a quarter in three other functionals. The main method differed from 6 less certain values, among them Ru's only two, by a factor of 2.3 on average. We found no measurement for Rh, Ir or a compound."], "members": [{"member": "CoSi: B bound to a vacancy on the Co site", "note": "Its final runs have a smearing of 0.03 eV, in place of our usual 0.1, unless this note says otherwise. Defects add very much in this crystal, as they do in semimetals. The value is only the slope at vanishing concentration, with the pure, cold crystal's Fermi level. A whole at.% would shift and blur the bands, and may add far less, as it may at room temperature. The small cell's value is 23% higher, so the large one's may not have converged. Its r²SCAN energy of formation is about 0.3 eV lower than in the small cell, and so may not have converged. In r²SCAN, PBEsol, RPBE and LAK the program warns that the defect's disturbance fills the supercell.", "r²SCAN": 2180.0, "PBEsol": 1750.0, "RPBE": 1700.0, "LAK": 2720.0}, {"member": "CoSi: B on the Si site", "note": "Its final runs have a smearing of 0.03 eV, in place of our usual 0.1, unless this note says otherwise. Defects add very much in this crystal, as they do in semimetals. The value is only the slope at vanishing concentration, with the pure, cold crystal's Fermi level. A whole at.% would shift and blur the bands, and may add far less, as it may at room temperature. In r²SCAN, PBEsol and RPBE the program warns that the defect's disturbance fills the supercell.", "r²SCAN": 76.7, "PBEsol": 59.6, "RPBE": 62.5, "LAK": 109.0}, {"member": "MoSi2: B beside a vacancy on the Mo site", "note": "Defects add very much in this crystal, as they do in semimetals. The value is only the slope at vanishing concentration, with the pure, cold crystal's Fermi level. A whole at.% would shift and blur the bands, and may add far less, as it may at room temperature. In r²SCAN it's only metastable, since the same atoms are 0.69 eV lower as a pair: B in a hole 2.6 Å from a vacancy on the Mo site.", "r²SCAN": 147.0, "PBEsol": 136.0, "RPBE": 139.0, "LAK": 162.0}, {"member": "MoSi2: B on the Si site", "note": "Defects add very much in this crystal, as they do in semimetals. The value is only the slope at vanishing concentration, with the pure, cold crystal's Fermi level. A whole at.% would shift and blur the bands, and may add far less, as it may at room temperature. The small cell's value is 62% higher, so the large one's may not have converged. In r²SCAN, PBEsol, RPBE and LAK the program warns that the defect's disturbance fills the supercell.", "r²SCAN": 15.7, "PBEsol": 11.7, "RPBE": 13.0, "LAK": 21.3}, {"member": "RhSi: B bound to a vacancy on the Rh site", "note": "Defects add very much in this crystal, as they do in semimetals. The value is only the slope at vanishing concentration, with the pure, cold crystal's Fermi level. A whole at.% would shift and blur the bands, and may add far less, as it may at room temperature.", "r²SCAN": 162.0, "PBEsol": 163.0, "RPBE": 167.0, "LAK": 166.0}, {"member": "RhSi: B on the Si site", "note": "Defects add very much in this crystal, as they do in semimetals. The value is only the slope at vanishing concentration, with the pure, cold crystal's Fermi level. A whole at.% would shift and blur the bands, and may add far less, as it may at room temperature.", "r²SCAN": 38.5, "PBEsol": 37.3, "RPBE": 39.2, "LAK": 41.2}, {"member": "TiSi: B bound to a vacancy on the Ti site", "note": "Defects add very much in this crystal, as they do in semimetals. The value is only the slope at vanishing concentration, with the pure, cold crystal's Fermi level. A whole at.% would shift and blur the bands, and may add far less, as it may at room temperature. In r²SCAN it's only metastable, since the same atoms are 0.21 eV lower as a pair: B near the Ti site, with its atom gone and one or more others displaced.", "r²SCAN": 58.2, "PBEsol": 56.3, "RPBE": 58.0, "LAK": 59.4}, {"member": "TiSi: B on the Si site", "note": "Defects add very much in this crystal, as they do in semimetals. The value is only the slope at vanishing concentration, with the pure, cold crystal's Fermi level. A whole at.% would shift and blur the bands, and may add far less, as it may at room temperature. In LAK the program warns that the defect's disturbance fills the supercell.", "r²SCAN": 6.49, "PBEsol": 6.24, "RPBE": 6.26, "LAK": 6.49}, {"member": "VSi2: B off the middle of the V site", "note": "Defects add very much in this crystal, as they do in semimetals. The value is only the slope at vanishing concentration, with the pure, cold crystal's Fermi level. A whole at.% would shift and blur the bands, and may add far less, as it may at room temperature. In r²SCAN it's only metastable, since the same atoms are 0.96 eV lower as a pair: B in a hole 2.6 Å from a vacancy on the V site.", "r²SCAN": 65.8, "PBEsol": 58.7, "RPBE": 61.5, "LAK": 70.7}, {"member": "VSi2: B on the Si site", "note": "Defects add very much in this crystal, as they do in semimetals. The value is only the slope at vanishing concentration, with the pure, cold crystal's Fermi level. A whole at.% would shift and blur the bands, and may add far less, as it may at room temperature.", "r²SCAN": 9.11, "PBEsol": 7.71, "RPBE": 7.76, "LAK": 9.55}, {"member": "WSi2: B bound to a vacancy on the W site", "note": "Defects add very much in this crystal, as they do in semimetals. The value is only the slope at vanishing concentration, with the pure, cold crystal's Fermi level. A whole at.% would shift and blur the bands, and may add far less, as it may at room temperature. In r²SCAN it's only metastable, since the same atoms are 0.47 eV lower as a pair: B in a hole 2.6 Å from a vacancy on the W site.", "r²SCAN": 115.0, "PBEsol": 110.0, "RPBE": 110.0, "LAK": 117.0}, {"member": "WSi2: B on the Si site", "note": "Defects add very much in this crystal, as they do in semimetals. The value is only the slope at vanishing concentration, with the pure, cold crystal's Fermi level. A whole at.% would shift and blur the bands, and may add far less, as it may at room temperature. The small cell's value is 66% higher, so the large one's may not have converged. In r²SCAN, PBEsol, RPBE and LAK the program warns that the defect's disturbance fills the supercell.", "r²SCAN": 8.58, "PBEsol": 7.13, "RPBE": 7.5, "LAK": 9.45}], "agreement": {"margin": 0.1, "all methods": {"on_each_member's_sign": {"agree": 12, "disagree": 0}, "on_each_pair's_order": {"agree": 65, "disagree": 0, "too_close_to_tell": 1}}, "PBEsol against r²SCAN": {"on_each_member's_sign": {"agree": 12, "disagree": 0}, "on_each_pair's_order": {"agree": 66, "disagree": 0}, "mean_difference": -39.9, "mean_absolute_difference_as_percent_of_the_mean_size": 16.7, "mean_absolute_difference_in_changes_between_members_as_percent_of_their_mean_size": 18.6}, "RPBE against r²SCAN": {"on_each_member's_sign": {"agree": 12, "disagree": 0}, "on_each_pair's_order": {"agree": 66, "disagree": 0}, "mean_difference": -42.6, "mean_absolute_difference_as_percent_of_the_mean_size": 18.1, "mean_absolute_difference_in_changes_between_members_as_percent_of_their_mean_size": 20.7}, "LAK against r²SCAN": {"on_each_member's_sign": {"agree": 12, "disagree": 0}, "on_each_pair's_order": {"agree": 65, "disagree": 0, "too_close_to_tell": 1}, "mean_difference": 50.8, "mean_absolute_difference_as_percent_of_the_mean_size": 21.1, "mean_absolute_difference_in_changes_between_members_as_percent_of_their_mean_size": 23.7}}}]}